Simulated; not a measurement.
{"formula": "Hf3Fe5P4", "space_group": "Pm", "property": "orbital make-up of the electronic states", "method": {"name": "r²SCAN, with Löwdin's projections of the states", "program": "our DFT code", "known_error": "In our tests on 61 crystals, our DFT code and VASP agreed within 0.05 eV on a centre and 1 point on a share nine times in ten, but another choice of orbitals often changes a share by 10 to 60% of itself, and typically moves a centre by 0.1 eV, or by 0.3 for an early metal's d and 0.7 for a metal's p."}, "notes": ["Our DFT code projects the states on free atoms' orbitals, made orthogonal by Löwdin's method, and our own script averages over energy, so counts and shares are approximate.", "A shell's centre is the mean energy of the middle 80% of its filled states, over all its element's atoms, and its marks are the means around their 10% and 90% points. Its count includes its share of the bonds, so a formally empty shell has one too.", "Energies are from the Fermi level, and states are counted down to −12 eV, or −17 for Hf 5d and P 3p. A shell may have gaps between its marks, so its centre is a mean and needn't be a level. Weight in a distant band can pull a mark far out, and the centre too.", "Densities of states are of both spins, and are converged to about 5%, except beside narrow peaks and in dips. Those at the Fermi level are averaged over about 0.1 eV, so beside a steep edge they take in its tail.", "The rest of the states lies in shells that aren't named, such as most elements' outer s, or in no orbital, as between the atoms. Most metals' empty p shells aren't projected on, so their neighbours' counts and shares take in part of that weight.", "These states are calculated without spin–orbit coupling, which would split Hf 5d.", "The remaining notes are on the crystal's structure and ground state.", "r²SCAN puts the magnetic metals Cr, Fe and Co too low in energy beside many of their compounds, so one that has been made can seem unstable, most of all where that element is among its competing phases.", "In square sheets of Fe in tetrahedra, r²SCAN gives moments that are too large, and often a gap. Real crystals with such sheets are mostly metals, with smaller moments or, as in FeSe and LiFeAs, no magnetic order.", "r²SCAN can give a metal moments that are too large, or that the real one lacks, and can choose the wrong order."], "structure": {"cell": {"a": 6.18, "b": 3.639, "c": 7.111, "beta": 92.14}, "sites": [["Hf", "1a", 0, 0, 0], ["Hf", "1a", 0.4907, 0, 0.8467], ["Hf", "1b", 0.548, 0.5, 0.4812], ["Fe", "1a", 0.3807, 0, 0.2245], ["Fe", "1a", 0.8869, 0, 0.6022], ["Fe", "1b", 0.0505, 0.5, 0.33], ["Fe", "1b", 0.1589, 0.5, 0.7215], ["Fe", "1b", 0.6712, 0.5, 0.1121], ["P", "1a", 0.2444, 0, 0.5198], ["P", "1a", 0.7509, 0, 0.2873], ["P", "1b", 0.3047, 0.5, 0.0612], ["P", "1b", 0.7892, 0.5, 0.8029]], "relaxed_in": "r²SCAN", "starting_structure": "a guess, made by putting other elements into another crystal's structure, and relaxing or resizing it with learned potentials"}, "values": {"filled_shells": {"Hf 5d": {"electrons_per_atom": 3.4, "centre_eV": -3.45, "lower_mark_eV": null, "upper_mark_eV": -0.8}, "Fe 3d": {"electrons_per_atom": 6.9, "centre_eV": -2.53, "lower_mark_eV": -5.1, "upper_mark_eV": -0.7}, "P 3p": {"electrons_per_atom": 3.8, "centre_eV": -5.33, "lower_mark_eV": -7.3, "upper_mark_eV": -2.6}}, "states_at_the_fermi_level_per_eV_per_atom": 0.41, "mean_states_per_eV_per_atom_in_ranges_from_the_fermi_level": {"−1.5 to 0 eV": 0.7, "−0.3 to 0 eV": 0.39, "0 to 0.3 eV": 0.45, "0 to 1.5 eV": 0.62}, "shares_at_the_fermi_level_percent": {"Fe 3d": 71, "Hf 5d": 17, "P 3p": 5, "the rest": 6}, "states_at_the_fermi_level_per_eV_per_atom_of_its_element": {"Hf 5d": 0.28, "Fe 3d": 0.69, "P 3p": 0.067}}, "ground_state": {"method": "r²SCAN", "program": "our DFT code", "energy_above_hull_meV_per_atom": 46, "magnetic_order": "antiferromagnetic"}, "notes_on_the_results": {"notes": ["Part of Hf 5d lies far down, among the s bands, which pull its lower mark down to −9.1 eV, so that isn't given as a value.", "Within 1.5 eV of the Fermi level the density of states, per eV and atom and averaged over about 0.1 eV, is highest (0.89) at −0.65 eV. Within 1.5 eV of the Fermi level it is lowest (0.37) at −0.20 eV.", "The remaining notes are on the crystal's structure and ground state.", "Against the structure on which the magnetic orders were first compared, the lowest one's relaxation shifts atoms by up to 0.06 Å."]}, "run_times": {"this_property": ["Our DFT code, r²SCAN single point with density of states (24 atoms, 180 k-points, 990-point k-mesh for the density of states, spin-polarised): 31 min on 16 vCPUs (Intel Xeon)."]}}